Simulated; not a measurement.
{"formula": "Rb2SeBr4", "space_group": "I4/mmm", "property": "band gap", "method": {"name": "HSE06, without phonons or spin–orbit coupling, but for the values that name the coupling", "program": "dft", "known_error": "In our tests on 150 semiconductors to which it gave 1 to 4 eV, HSE06 missed the measured gap by 0.3 eV on average, and was up to about 1 eV too narrow in ionic ones."}, "notes": ["HSE06's band edges were sought on its k-mesh, at points where the ground state's bands lie at or near their edges, and where its own levels pointed to a narrower gap. So a place that symmetry doesn't fix is usually taken from those bands, and is only rough.", "Coordinates of k are in the reciprocal axes of the conventional cell."], "values": {"band_gap_eV": 2.83, "gap_type": "indirect", "valence_top_at": "zone-boundary point k = (0.5, 0.5, 0.5)", "conduction_bottom_at": "near k = (0.51, 0, 0)", "least_direct_gap_eV": 2.91, "least_direct_gap_at": "near k = (0.51, 0, 0)", "band_gap_with_spin_orbit_eV": 2.83}, "structure": {"cell": {"a": 7.575, "c": 8.922}, "sites": [["Rb", "4d", 0, 0.5, 0.25], ["Se", "2a", 0, 0, 0], ["Br", "8h", 0.2443, 0.2443, 0]], "relaxed_in": "r²SCAN+rVV10", "starting_structure": "a calculated one from the Alexandria database"}, "ground_state": {"method": "r²SCAN+rVV10", "program": "dft", "energy_above_hull_meV_per_atom": 39, "band_gap_eV": 2.01, "magnetic_order": "none"}, "notes_on_the_results": {"notes": ["Spin–orbit coupling doesn't change the gap in r²SCAN on this structure, and so is taken not to change HSE06's."]}, "run_times": {"this_property": ["HSE06 single point with band energies (7 atoms, 45 k-points, bands at 5 k-points): 14 s on 16 vCPUs (Intel Xeon).", "r²SCAN single point, 2 runs (7 atoms): 4 s (45 k-points) and 7 s (192 k-points) on 4 vCPUs (Intel Xeon).", "r²SCAN single point with band energies, 2 runs (7 atoms, 45 k-points): 6 s (bands at 20 k-points) and 14 s (bands at 38 k-points) on 4 vCPUs (Intel Xeon).", "r²SCAN+SOC single point with band energies (7 atoms, 45 k-points, with a search for the band edges over many further k-points): 5 s on 16 vCPUs (AMD EPYC).", "Together these used 7.1 vCPU-minutes.", "Of these, the runs added for a study of the band edges with spin–orbit coupling (methods run: r²SCAN, r²SCAN+SOC) used 3.4 vCPU-minutes.", "A calculation may also rest on runs that weren't added for it."]}}